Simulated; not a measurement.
{"series": "Responses to fields and strains: Fluorite oxides with 2 Nd on cation sites and 1 anion vacancy, in a cell of 32 formula units, as a (001) film at 0% strain", "what_changes": "the host", "about": "These values are gathered from the members' own records, and the series may have further members that aren't given here. A pair of members is compared in the methods that have both. The methods disagree on it if two put it in opposite orders, each by more than any stated margin, and it's otherwise too close to tell if one is within that margin. Signs are counted likewise. A percentage is null where the mean size is within the margin. Agreement between methods doesn't show that they're right.", "quantities": [{"quantity": "the polar phase's static permittivity normal to the film", "methods_and_checks": ["DFT, for one domain at 0 K, from structures that the learned potential PET-MAD proposed. Each functional has its own relaxations. Against measurements, the static permittivity of stress-free cells in r²SCAN+rVV10 had errors of −31 to +145% (8 values) in HfO2 and its alloys and −11 to +27% (6 values) in ZrO2 and its alloys."], "members": [{"member": "HfO2", "r²SCAN+rVV10": 22.7, "r²SCAN": 23.4, "PBEsol": 23.7, "LDA": 22.3}, {"member": "ZrO2", "r²SCAN+rVV10": 28.7, "r²SCAN": 29.6, "PBEsol": 29.6, "LDA": 28.0}], "agreement": {"margin": 0.3, "all methods": {"on_each_member's_sign": {"agree": 2, "disagree": 0}, "on_each_pair's_order": {"agree": 1, "disagree": 0}}, "r²SCAN against r²SCAN+rVV10": {"on_each_member's_sign": {"agree": 2, "disagree": 0}, "on_each_pair's_order": {"agree": 1, "disagree": 0}, "mean_difference": 0.8, "mean_absolute_difference_as_percent_of_the_mean_size": 3.1, "mean_absolute_difference_in_changes_between_members_as_percent_of_their_mean_size": 3.3}, "PBEsol against r²SCAN+rVV10": {"on_each_member's_sign": {"agree": 2, "disagree": 0}, "on_each_pair's_order": {"agree": 1, "disagree": 0}, "mean_difference": 0.95, "mean_absolute_difference_as_percent_of_the_mean_size": 3.7, "mean_absolute_difference_in_changes_between_members_as_percent_of_their_mean_size": 1.7}, "LDA against r²SCAN+rVV10": {"on_each_member's_sign": {"agree": 2, "disagree": 0}, "on_each_pair's_order": {"agree": 1, "disagree": 0}, "mean_difference": -0.55, "mean_absolute_difference_as_percent_of_the_mean_size": 2.1, "mean_absolute_difference_in_changes_between_members_as_percent_of_their_mean_size": 5.0}}}, {"quantity": "the polar phase's e33, in C/m²", "methods_and_checks": ["DFT, for one domain at 0 K, from structures that the learned potential PET-MAD proposed. Each functional has its own relaxations. Signs are for an axis along the polarisation, as counted from the fluorite structure. This quantity wasn't checked against measurements in HfO2 or ZrO2."], "members": [{"member": "HfO2", "r²SCAN+rVV10": -1.49, "r²SCAN": -1.36, "PBEsol": -1.41, "LDA": -1.56}, {"member": "ZrO2", "r²SCAN+rVV10": -1.72, "r²SCAN": -1.5, "PBEsol": -1.59, "LDA": -1.86}], "agreement": {"margin": 0.015, "all methods": {"on_each_member's_sign": {"agree": 2, "disagree": 0}, "on_each_pair's_order": {"agree": 1, "disagree": 0}}, "r²SCAN against r²SCAN+rVV10": {"on_each_member's_sign": {"agree": 2, "disagree": 0}, "on_each_pair's_order": {"agree": 1, "disagree": 0}, "mean_difference": 0.175, "mean_absolute_difference_as_percent_of_the_mean_size": 10.9, "mean_absolute_difference_in_changes_between_members_as_percent_of_their_mean_size": 39.1}, "PBEsol against r²SCAN+rVV10": {"on_each_member's_sign": {"agree": 2, "disagree": 0}, "on_each_pair's_order": {"agree": 1, "disagree": 0}, "mean_difference": 0.105, "mean_absolute_difference_as_percent_of_the_mean_size": 6.5, "mean_absolute_difference_in_changes_between_members_as_percent_of_their_mean_size": 21.7}, "LDA against r²SCAN+rVV10": {"on_each_member's_sign": {"agree": 2, "disagree": 0}, "on_each_pair's_order": {"agree": 1, "disagree": 0}, "mean_difference": -0.105, "mean_absolute_difference_as_percent_of_the_mean_size": 6.5, "mean_absolute_difference_in_changes_between_members_as_percent_of_their_mean_size": 30.4}}}, {"quantity": "the polar phase's d33 with its plane clamped, in pm/V", "methods_and_checks": ["DFT, for one domain at 0 K, from structures that the learned potential PET-MAD proposed. Each functional has its own relaxations. Signs are for an axis along the polarisation, as counted from the fluorite structure. This quantity wasn't checked against measurements in HfO2 or ZrO2."], "members": [{"member": "HfO2", "r²SCAN+rVV10": -3.98, "r²SCAN": -3.62, "PBEsol": -3.93, "LDA": -4.19}, {"member": "ZrO2", "r²SCAN+rVV10": -4.95, "r²SCAN": -4.26, "PBEsol": -4.69, "LDA": -5.32}], "agreement": {"margin": 0.05, "all methods": {"on_each_member's_sign": {"agree": 2, "disagree": 0}, "on_each_pair's_order": {"agree": 1, "disagree": 0}}, "r²SCAN against r²SCAN+rVV10": {"on_each_member's_sign": {"agree": 2, "disagree": 0}, "on_each_pair's_order": {"agree": 1, "disagree": 0}, "mean_difference": 0.525, "mean_absolute_difference_as_percent_of_the_mean_size": 11.8, "mean_absolute_difference_in_changes_between_members_as_percent_of_their_mean_size": 34.0}, "PBEsol against r²SCAN+rVV10": {"on_each_member's_sign": {"agree": 2, "disagree": 0}, "on_each_pair's_order": {"agree": 1, "disagree": 0}, "mean_difference": 0.155, "mean_absolute_difference_as_percent_of_the_mean_size": 3.5, "mean_absolute_difference_in_changes_between_members_as_percent_of_their_mean_size": 21.6}, "LDA against r²SCAN+rVV10": {"on_each_member's_sign": {"agree": 2, "disagree": 0}, "on_each_pair's_order": {"agree": 1, "disagree": 0}, "mean_difference": -0.29, "mean_absolute_difference_as_percent_of_the_mean_size": 6.5, "mean_absolute_difference_in_changes_between_members_as_percent_of_their_mean_size": 16.5}}}, {"quantity": "the tetragonal phase's static permittivity normal to the film, with its fourfold axis in the film's plane", "methods_and_checks": ["DFT, for one domain at 0 K, from structures that the learned potential PET-MAD proposed. Each functional has its own relaxations. Against measurements, the static permittivity of stress-free cells in r²SCAN+rVV10 had errors of −31 to +145% (8 values) in HfO2 and its alloys and −11 to +27% (6 values) in ZrO2 and its alloys."], "members": [{"member": "HfO2", "note": "In every method the tetragonal cell has distorted with the cell's own period, and only 27 to 38% of the Hf and Zr that could have eight bonds keep them. That can halve its permittivity.", "r²SCAN+rVV10": 29.1, "r²SCAN": 29.4, "PBEsol": 29.9, "LDA": 32.3}, {"member": "ZrO2", "r²SCAN+rVV10": 52.8, "r²SCAN": 56.3, "PBEsol": 54.7, "LDA": 47.4}], "agreement": {"margin": 0.5, "all methods": {"on_each_member's_sign": {"agree": 2, "disagree": 0}, "on_each_pair's_order": {"agree": 1, "disagree": 0}}, "r²SCAN against r²SCAN+rVV10": {"on_each_member's_sign": {"agree": 2, "disagree": 0}, "on_each_pair's_order": {"agree": 1, "disagree": 0}, "mean_difference": 1.9, "mean_absolute_difference_as_percent_of_the_mean_size": 4.6, "mean_absolute_difference_in_changes_between_members_as_percent_of_their_mean_size": 13.5}, "PBEsol against r²SCAN+rVV10": {"on_each_member's_sign": {"agree": 2, "disagree": 0}, "on_each_pair's_order": {"agree": 1, "disagree": 0}, "mean_difference": 1.35, "mean_absolute_difference_as_percent_of_the_mean_size": 3.3, "mean_absolute_difference_in_changes_between_members_as_percent_of_their_mean_size": 4.6}, "LDA against r²SCAN+rVV10": {"on_each_member's_sign": {"agree": 2, "disagree": 0}, "on_each_pair's_order": {"agree": 1, "disagree": 0}, "mean_difference": -1.1, "mean_absolute_difference_as_percent_of_the_mean_size": 10.5, "mean_absolute_difference_in_changes_between_members_as_percent_of_their_mean_size": 36.3}}}, {"quantity": "the monoclinic phase's static permittivity normal to the film, with its long axis (when stress-free) along the film's normal and its twofold axis in the film's plane", "methods_and_checks": ["DFT, for one domain at 0 K, from structures that the learned potential PET-MAD proposed. Each functional has its own relaxations. Against measurements, the static permittivity of stress-free cells in r²SCAN+rVV10 had errors of −31 to +145% (8 values) in HfO2 and its alloys and −11 to +27% (6 values) in ZrO2 and its alloys."], "members": [{"member": "HfO2", "r²SCAN+rVV10": 15.2, "r²SCAN": 15.5, "PBEsol": 15.7, "LDA": 14.9}, {"member": "ZrO2", "r²SCAN+rVV10": 17.0, "r²SCAN": 17.4, "PBEsol": 17.4, "LDA": 16.4}], "agreement": {"margin": 0.2, "all methods": {"on_each_member's_sign": {"agree": 2, "disagree": 0}, "on_each_pair's_order": {"agree": 1, "disagree": 0}}, "r²SCAN against r²SCAN+rVV10": {"on_each_member's_sign": {"agree": 2, "disagree": 0}, "on_each_pair's_order": {"agree": 1, "disagree": 0}, "mean_difference": 0.35, "mean_absolute_difference_as_percent_of_the_mean_size": 2.2, "mean_absolute_difference_in_changes_between_members_as_percent_of_their_mean_size": 5.6}, "PBEsol against r²SCAN+rVV10": {"on_each_member's_sign": {"agree": 2, "disagree": 0}, "on_each_pair's_order": {"agree": 1, "disagree": 0}, "mean_difference": 0.45, "mean_absolute_difference_as_percent_of_the_mean_size": 2.8, "mean_absolute_difference_in_changes_between_members_as_percent_of_their_mean_size": 5.6}, "LDA against r²SCAN+rVV10": {"on_each_member's_sign": {"agree": 2, "disagree": 0}, "on_each_pair's_order": {"agree": 1, "disagree": 0}, "mean_difference": -0.45, "mean_absolute_difference_as_percent_of_the_mean_size": 2.8, "mean_absolute_difference_in_changes_between_members_as_percent_of_their_mean_size": 16.7}}}]}